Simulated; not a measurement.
{"step": "Zr(CH3)Br3* + H* → ZrBr3* + CH4*", "face": "D0₂₃-ZrAl₃(110)", "about": "Part of a network of reactions for the thermal atomic layer deposition of ZrAl3 on itself. The slab was cut from the crystal at rev-vdW-DF2's lattice (a = 4.007, c = 17.296 Å), and is 8.6 Å thick, with its lowest 57% of atoms held and Al outermost. In rev-vdW-DF2 it had the lowest surface energy of 26 endings of 5 low-index faces that aren't polar, each in its smallest cell, at chemical potentials midway between those of the film's equilibria with its two neighbouring solids. In rev-vdW-DF2's tests of this slab with Cl, CO and an adatom, a finer k-mesh than the energies' moved an energy of adsorption by up to 0.03 eV (1.9%), a wider cell (where the site was the same) by 0.01 eV (0.7%), and more held layers by 0.05 eV (3.6%), where the percentages are of those energies' mean size. The film is taken to be this form of the crystal, though it may grow in another, or be amorphous.", "method": "Plane-wave PAW DFT in our DFT code. rev-vdW-DF2 made the structures and vibrations, from starts that learned potentials proposed, and r²SCAN+rVV10, optB88-vdW and RPBE are single points on those structures. optB88-vdW is close kin to rev-vdW-DF2, so their agreement shows little, and RPBE has no dispersion, so it binds large fragments too weakly. A star marks what is adsorbed. Each fragment is alone in its cell on a clean face, where a film that grows is crowded and rough. Energies are electronic, with no zero-point energy unless they say so. The slab is Al66Zr18, with its lowest 48 atoms held, in a cell of 1.47 nm² by 27.5 Å, with a dipole correction. Its k-mesh is 2×2 shifted for structures and 3×3 shifted for energies, which are extrapolated from a Gaussian smearing of 0.2 eV. Each energy had a search for lower electronic states. rev-vdW-DF2's also tested for a magnet, and the other methods have spin only where it found one. Wavenumbers are with the slab held still, so by the reduced mass the stretch of a bond to one of its atoms is too low, by up to about half where that atom is much the lighter. Reactants and products are each at their lowest found, and apart, from runs that aren't among those timed here. Atoms count as bonded within 1.22 times the sum of their covalent radii plus 0.1 Å, and hollows of different stacking aren't told apart.", "search": "The learned potential PET-MAD began 18 scans and 40 guesses with the bonds half made, and refined the lowest, which it also tried at 24 other places. Another learned potential climbed from 32 copies of the lowest tops. DFT tried 2 of the lowest paths, and a lower one may exist. Moves between sites and conformers are taken to be faster than the step. One calculator jumped between all these structures, which is the likely cause of any warning on its trajectory's energy.", "known_errors": ["Against 15 barriers of small molecules on Ru, Rh, Ir and NiAl, derived from measurements (three are those of functionals that match molecular beams, one of them RPBE), the mean absolute error was 0.41 eV (46% of the mean size) in rev-vdW-DF2, 0.50 (55%) in r²SCAN+rVV10, 0.35 (39%) in optB88-vdW and 0.16 (18%) in RPBE. On average rev-vdW-DF2 put the 7 from the gas 0.56 eV (77%) too low, the 5 splittings on the surface 0.29 eV (31%) too low and the 3 recombinations 0.28 eV (22%) too high. In rev-vdW-DF2, 29 differences between them of over 0.2 eV (0.87 on average) were 58% off, and 86% had the right sign. So rev-vdW-DF2 missed our pass mark (0.2 eV and 25%, with differences under 50% off and 85% right in sign). RPBE met it. Trends between faces are barely tested. No measured case had a halogen, a precursor or a large ligand, or was on Mo or a silicide.", "In all 26 whole reactions that were checked against tabulated enthalpies (of metal halides, carbonyls and RuO₄), all four methods put the way from the gaseous precursor to the film too far uphill, by a mean 1.6 to 1.9 eV a molecule (47% to 57% of the mean size). Their spread doesn't show this error, and how it's shared among the steps is unknown.", "A random 162 steps were searched again on PET-MAD alone, about three times as hard and from another seed. In rev-vdW-DF2 its top was over 0.1 eV lower (about 14% of a typical barrier) in 24, and that much higher in 11. Only 10 of the lower ones were converged saddles that lead to the products, and those were at most 0.5 eV lower.", "As a test of the program alone, VASP made r²SCAN+rVV10 single points on the same structures for 1099 steps of smaller fragments without spin. Its barriers differed from our DFT code's by a mean 0.004 eV (0.6% of their mean size), and by at most 0.03."], "outcome": "The top is a saddle that was converged on DFT's forces, with a negative curvature along its mode. DFT relaxations from its two sides gave the structures before and after it. Those could stop at 0.05 eV/Å, so either may be a shelf and no true minimum.", "top_above_the_reactants_eV": {"rev-vdW-DF2": 0.98, "r²SCAN+rVV10": 1.04, "optB88-vdW": 0.98, "RPBE": 0.83, "range": "0.21 eV, 22% of their mean size (0.06 eV without RPBE)"}, "reaction_energy_eV": {"rev-vdW-DF2": 0.31, "r²SCAN+rVV10": 0.44, "optB88-vdW": 0.29, "RPBE": -0.09, "range": "0.53 eV, 188% of their mean size (0.15 eV without RPBE)", "signs": "differ, but only by RPBE's"}, "rates": {"about": "By transition-state theory, at kT/h over the highest in free energy of the top and the two sides, with no tunnelling, diffusion or count of equivalent paths. Where two fragments meet, a constant is per site, and is to be multiplied by both coverages. The adsorbate's atoms vibrate harmonically on a rigid slab, with imaginary modes and those under 50 cm⁻¹ raised to that, which understates the entropy of what is loosely bound.", "°C": [200, 300, 400], "forward": {"rev-vdW-DF2_zero_point_change_to_the_top_eV": 0.01, "rev-vdW-DF2_prefactor_over_the_top_at_300_°C_per_s": "1.6e+13", "log10_rate_constant_per_s": {"rev-vdW-DF2": [2.6, 4.5, 5.8], "r²SCAN+rVV10": [2.0, 4.0, 5.4], "optB88-vdW": [2.6, 4.5, 5.8], "RPBE": [4.2, 5.8, 7.0], "range": [2.2, 1.8, 1.6], "range_without_RPBE": [0.6, 0.5, 0.4]}}, "backward": {"rev-vdW-DF2_zero_point_change_to_the_top_eV": -0.11, "rev-vdW-DF2_prefactor_over_the_top_at_300_°C_per_s": "4.5e+09", "log10_rate_constant_per_s": {"rev-vdW-DF2": [3.7, 4.7, 5.4], "r²SCAN+rVV10": [4.5, 5.4, 6.0], "optB88-vdW": [3.5, 4.5, 5.2], "RPBE": [1.0, 2.5, 3.5], "range": [3.5, 2.9, 2.5], "range_without_RPBE": [1.0, 0.9, 0.8]}}}, "in_rev-vdW-DF2": {"apart": {"Zr(CH3)Br3*": "Zr to 4 Al and 1 Zr; Br to 1 Al (×3); C to 1 Al", "H*": "H to 2 Al", "ZrBr3*": "Zr to 4 Al and 1 Zr; Br to 1 Al (×3)", "CH4*": "no bond to the slab"}, "along_the_path": {"before": {"eV_against_the_top_on_the_structures_mesh": -0.5, "parting_Zr1–C5_Å": 2.26, "forming_C5–H9_Å": 2.37, "bonded": "Zr to 4 Al and 1 Zr; Br to 1 Al (×3); H to 1 Al"}, "top": {"eV_against_the_top_on_the_structures_mesh": 0.0, "parting_Zr1–C5_Å": 2.44, "forming_C5–H9_Å": 1.48, "bonded": "Zr to 4 Al and 1 Zr; Br to 1 Al (×3); H to 1 Al"}, "after": {"eV_against_the_top_on_the_structures_mesh": -0.66, "parting_Zr1–C5_Å": 3.58, "forming_C5–H9_Å": 1.1, "bonded": "Zr to 4 Al and 1 Zr; Br to 1 Al (×3)"}}, "at_the_top": {"bonds_to_the_slab_Å": {"Zr1–Al(s)": [2.85, 3.14, 3.19, 3.42], "Zr1–Zr(s)": [3.18], "Br2–Al(s)": [2.58], "Br3–Al(s)": [2.56], "Br4–Al(s)": [2.54], "H9–Al(s)": [2.01]}, "own_bonds_Å": {"Zr1–Br2": 2.7, "Zr1–Br3": 2.77, "Zr1–Br4": 2.73, "Zr1–C5": 2.44, "C5–H6": 1.1, "C5–H7": 1.11, "C5–H8": 1.1, "Zr1–H9": 1.96}, "bader_charge_e": -1.26, "bader_charges_e": {"Zr1": 1.51, "Br2": -0.71, "Br3": -0.73, "Br4": -0.71, "C5": -0.3, "H6": 0.02, "H7": 0.0, "H8": 0.03, "H9": -0.38}, "work_function_eV": {"clean": 4.21, "with_it": 4.3}, "d_band_centre_of_the_bonded_atoms_when_clean_eV": 1.24, "largest_move_of_a_slab_atom_Å": 0.15, "wavenumbers_cm-1": "1017i 28 44 45 82 85 90 104 108 124 135 153 180 188 209 212 377 489 783 949 1170 1377 1404 1565 2881 3001 3050", "structure_Å": "Zr1 0.00 0.00 1.69; Br2 -2.61 0.32 2.30; Br3 0.14 2.69 2.34; Br4 2.58 0.01 2.56; C5 -0.22 -1.71 3.41; H6 -1.20 -2.21 3.37; H7 -0.26 -0.89 4.15; H8 0.54 -2.43 3.75; H9 0.25 -1.92 2.03; Zr(s) 0.20 0.25 -1.47; Al(s) 2.66 -0.22 0.03; Al(s) 0.72 -2.25 0.10; Al(s) -2.42 0.79 -0.23; Al(s) -0.35 2.85 -0.17"}}, "run_times": ["a search for a fragment's poses with the learned potential PET-MAD (92 atoms): 798 s on 16 vCPUs (AMD EPYC).", "a search for a step's saddles with the learned potential PET-MAD (93 atoms): 1,356 s on 16 vCPUs (AMD EPYC).", "rev-vdW-DF2 search for a saddle and its ends in our DFT code, with the learned potential PET-MAD choosing the steps, 2 runs (93 atoms): 335 to 1,345 s each on 16 vCPUs (AMD EPYC, Intel Xeon).", "rev-vdW-DF2 relaxation of a slab in our DFT code (84 atoms): 34 s on 16 vCPUs (Intel Xeon).", "rev-vdW-DF2 single point on a slab in our DFT code, with a search for lower electronic states, 3 runs (84 to 93 atoms): 20 to 821 s each on 16 vCPUs (AMD EPYC, Intel Xeon).", "r²SCAN+rVV10 single point on a slab in our DFT code, with a search for lower electronic states, 2 runs (84 to 93 atoms): 112 to 148 s each on 16 vCPUs (AMD EPYC, Intel Xeon).", "optB88-vdW single point on a slab in our DFT code, with a search for lower electronic states, 2 runs (84 to 93 atoms): 71 to 179 s each on 16 vCPUs (AMD EPYC, Intel Xeon).", "RPBE single point on a slab in our DFT code, with a search for lower electronic states, 2 runs (84 to 93 atoms): 30 to 33 s each on 16 vCPUs (AMD EPYC).", "searches for saddles and their ends with a learned potential, and not DFT (93 atoms): 13 s on one shared H100.", "rev-vdW-DF2 force constants of an adsorbate by finite differences in our DFT code, 2 runs (93 atoms): 572 to 1,093 s each on 16 vCPUs (AMD EPYC, Intel Xeon)."]}